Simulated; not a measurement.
{"formula": "LaB6", "space_group": "Pm-3m", "property": "relaxed structure and ground state", "method": {"name": "PBE", "program": "dft", "in_general": "The crystal is relaxed with density functional theory in a plane-wave PAW code, using PBE, a GGA functional, with spin. DFT starts from a learned potential's guess (PET-MAD or PET-OMat) where that lies near the starting structure, and from the starting structure too where the guess goes far. A few collinear magnetic orders are tried wherever a moment survives, and the relaxation keeps the starting symmetry unless such an order lowers it. All this is at 0 K, for perfectly ordered crystals, without zero-point energy, spin–orbit coupling, a Hubbard U or long-range dispersion forces."}, "values": {"volume_Å3_per_atom": 10.25, "density_g_per_cm3": 4.72, "formation_energy_eV_per_atom": -0.561, "band_gap_eV": 0.0, "magnetic_order": "none"}, "structure": {"cell": {"a": 4.155}, "sites": [["La", "1a", 0, 0, 0], ["B", "6f", 0.1998, 0.5, 0.5]], "relaxed_in": "PBE", "starting_structure": "a measured one from the Crystallography Open Database", "before_relaxation": {"space_group": "Pm-3m", "cell": {"a": 4.157}, "sites": [["La", "1a", 0, 0, 0], ["B", "6f", 0.1985, 0.5, 0.5]]}}, "measured": ["Measured at an unlisted temperature: a = 4.157 Å (source paper unknown; COD 2104747). The relaxed volume is 0.1% smaller. In the measured cell, the relaxed fractional coordinates put every atom within 0.01 Å of its measured place."], "notes_on_the_results": {"notes": ["Relaxed LaB₆: space group Pm-3m, 7 atoms in the primitive cell, 10.25 Å³ per atom, 4.72 g/cm³", "Neighbours: La has 24 B at 3.05 Å. B has 5 B (1 at 1.66 and 4 at 1.76 Å) and 4 La at 3.05 Å.", "Formation energy: −0.561 eV per atom, from double hcp La (space group P6_3/mmc) and α-rhombohedral B (space group R-3m).", "Magnetism: no moments survive from a start with parallel spins.", "Band gap (PBE): none, so it is a metal. The density of states at the Fermi level, averaged over about 0.1 eV, is 0.12 per eV per atom."]}, "run_times": {"this_calculation": ["PBE single point, 4 runs (7 atoms): from 1 s (500 k-points, light settings) to 2 s (500 k-points, spin-polarised, light settings) on 4 vCPUs (AMD EPYC), summing to 7 s.", "PBE relaxation (7 atoms, 500 k-points, 5 steps): 5 s on 4 vCPUs (AMD EPYC).", "PBE single point with band energies (7 atoms, 686 k-points, bands at 118 k-points): 2 s on 4 vCPUs (AMD EPYC).", "Together these used 56 vCPU-seconds."]}}